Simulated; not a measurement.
{"formula": "LiMnP2S6", "space_group": "C2", "property": "relaxed structure and formation energy", "method": {"name": "r²SCAN+rVV10", "program": "dft", "known_error": "On layered crystals in our tests, it missed measured formation enthalpies by 0.08 eV per atom and volumes by 1.9% on average. Its competing phases and elements may have used any of our builds. Put on one zero, their energies agreed within 0.13 meV per atom in nine of ten, but about one magnetic run in fifty ended in another state."}, "notes": ["A learned potential took the relaxation's first steps, and DFT finished it. No distortion of lower symmetry was looked for, except any that an order of spins or orbitals brings, so the crystal may be unstable against one.", "The hull is built from a list of measured and predicted phases of these elements, in the same method. Most of those were relaxed by a learned potential and then loosely by DFT, which in a few left the potential's cell as it was.", "In our tests the cohesive energies of 22 transition metals missed by 0.4 eV per atom on average, and a compound carries its elements' errors in proportion.", "A label such as S1 counts that element's sites, in the structure's order.", "Through its 6 S, Li shares edges with 3 Mn, and corners with 6 P. Through its 6 S, Mn shares edges with 3 Li, and corners with 6 P. Through its 3 S, P shares corners with 3 Li and 3 Mn.", "Its gap is called direct or indirect in the zone of the magnetic cell, which is twice as large as the crystal's primitive cell and folds its bands.", "r²SCAN+rVV10 can choose the wrong magnetic order, or give one to a crystal that really has none."], "caution": "Some of these results are doubtful; see the notes after them.", "values": {"formation_energy_eV_per_atom": -0.675, "energy_above_hull_meV_per_atom": 9, "cohesive_energy_eV_per_atom": 3.74, "band_gap_eV": 0.21, "gap_is_direct": false, "least_direct_gap_eV": 0.4, "density_g_per_cm3": 2.64, "volume_Å3_per_atom": 19.88, "magnetic_order": "antiferromagnetic", "kind_of_order_is_decided_in_this_method": true, "net_moment_μB_per_formula_unit": 0.0, "dimensions_of_bonding": 2, "is_polar": true, "nearest_neighbours_Å": {"P–S": 2.01, "Mn–S": 2.38, "Li–S": 2.6}, "neighbours": {"Li": "6 S (2 at 2.60, 2 at 2.62 and 2 at 2.69 Å) [LiS₆ octahedron, angles 86 to 95°]", "Mn": "6 S (2 at 2.38, 2 at 2.49 and 2 at 2.60 Å) [MnS₆ octahedron, angles 83 to 103°]", "P": "3 S (1 at 2.01, 1 at 2.03 and 1 at 2.06 Å) and 1 P at 2.18 Å", "S1": "1 P at 2.01 Å, 1 Mn at 2.60 Å and 1 Li at 2.60 Å", "S2": "1 P at 2.06 Å, 1 Mn at 2.38 Å and 1 Li at 2.62 Å", "S3": "1 P at 2.03 Å, 1 Mn at 2.49 Å and 1 Li at 2.69 Å"}, "shortest_distances_of_other_pairs_Å": {"Li–Mn": 3.41}, "lowest_mixture_of_other_formulas": [{"formula": "MnPS3", "space_group": "C2/m", "share_of_atoms": 0.5, "formation_energy_eV_per_atom": -0.671, "structure_is_from": "the Materials Project"}, {"formula": "Li4P2S6", "space_group": "P-3m1", "share_of_atoms": 0.3, "formation_energy_eV_per_atom": -1.036}, {"formula": "P2S7", "space_group": "P-1", "share_of_atoms": 0.113, "formation_energy_eV_per_atom": -0.174, "structure_is_from": "the Materials Project"}, {"formula": "P4S10", "space_group": "P-1", "share_of_atoms": 0.087, "formation_energy_eV_per_atom": -0.209, "structure_is_from": "the Materials Project"}], "energy_above_that_mixture_meV_per_atom": 9}, "structure": {"cell": {"a": 5.895, "b": 10.447, "c": 6.692, "beta": 105.3}, "sites": [["Li", "2a", 0, 0, 0], ["Mn", "2a", 0, 0.6736, 0], ["P", "4c", 0.0572, 0.3366, 0.1686], ["S", "4c", 0.2321, 0.5013, 0.252], ["S", "4c", 0.2391, 0.6737, 0.7642], ["S", "4c", 0.2528, 0.8223, 0.2539]], "relaxed_in": "r²SCAN+rVV10", "before_relaxation": {"source": "a calculated one, made by putting other elements into a structure from the Materials Project or the Crystallography Open Database and relaxing it with the learned potential PET-OMat", "space_group": "C2", "cell": {"a": 5.932, "b": 10.276, "c": 7.319, "beta": 105.43}, "sites": [["Li", "2a", 0, 0, 0], ["Mn", "2a", 0, 0.6669, 0], ["P", "4c", 0.0504, 0.3335, 0.1538], ["S", "4c", 0.2154, 0.509, 0.2237], ["S", "4c", 0.2346, 0.6744, 0.7766], ["S", "4c", 0.2391, 0.8165, 0.224]]}}, "notes_on_the_results": {"notes": ["The strongest bonds, judged by their lengths, form layers, and the shortest contact between those is P–S at 3.73 Å.", "The formation energy is relative to bcc Li, antiferromagnetic δ-Mn (lower in r²SCAN+rVV10 than its usual form), black P (measured enthalpies usually start from red P or else from white P, which lies higher) and orthorhombic S₈.", "Another structure of this formula, one built by analogy with a form of LiAlP₂S₆, in space group C2/c, lies 14 meV per atom above the crystal.", "Calculated moments can open a gap as narrow as this crystal's in one that is really a metal, as r²SCAN's do in TaSe₂, though a real gap may also be wider."]}, "run_times": {"relaxation_and_ground_state": ["The learned potential PET-OMat, first guess at the structure, which DFT may not use (10 atoms): 9 s on 4 vCPUs (AMD EPYC).", "r²SCAN+rVV10 single point (10 atoms, 48 k-points, spin-polarised): 10 s on 4 vCPUs (AMD EPYC).", "r²SCAN+rVV10 single point, 16 runs (spin-polarised, light settings): from 7 s (10 atoms, 192 k-points) to 26 s (20 atoms, 80 k-points) on 16 vCPUs, summing to 4.0 min.", "r²SCAN+rVV10 relaxation, 6 runs (spin-polarised): from 27 s (10 atoms, 480 k-points, 2 steps) to 64 s (10 atoms, 192 k-points, 12 steps) on 16 vCPUs (Intel Xeon), summing to 4.1 min.", "r²SCAN+rVV10 single point with band energies, 3 runs (20 atoms, 240 k-points, spin-polarised): from 32 s (bands at 25 k-points) to 57 s (bands at 40 k-points) on 16 vCPUs, summing to 2.4 min.", "Together these used 2.8 vCPU-hours."]}}